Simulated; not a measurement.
{"material": "amorphous SiO₂/largely crystalline HfO₂ with an oxide layer of 75% U and 25% B", "family": "dipole layers between amorphous silica and largely crystalline hafnia", "design": {"dopant": "U", "codopant": "B", "share": 25}, "added_cations_1e14_per_cm2": {"B": 1.81, "U": 5.44}, "method": "Learned potentials made this structure. NEP89 quenched the two films, and PET-MAD relaxed them, and then, with every mass set to 25 u, melted the middle of the stack at 5000 K, held it at 3200 K for 4.5 ps, cooled it to 1400 K in 9 ps and then to 100 K, and relaxed it. r²SCAN at 500 eV (PAW, Γ point, dipole correction) then relaxed it for up to 12 steps, towards 0.12 eV/Å. Atoms tagged 0 stayed where the potentials put them, and those tagged 2 moved as one body. The undoped stacks' and crystalline oxides' values were calculated beforehand in the DFT code, with the same PAW files. A threshold shift is the vacuum step of a blank, which is the same stack with a layer of HfO₂, less this stack's.", "check_against_measurements": "This method missed its check: for six elements, differences between mean shifts were 0.32 V off, where 0.25 was allowed and predicting no change gives 0.44. That supports a large change's direction, and not its size. The other quantities are unchecked. No measured shift was compared for B. No measured shift was compared for U.", "limits": "There is no silicon channel, gate metal or fixed charge, and the layer was put at the interface by hand. The potentials have no explicit long-range electrostatics. PET-MAD's energies favour large dipoles more than r²SCAN's do, so it probably exaggerates differences between layers. The slab's free faces can set its gap. The melt's height is fixed by an assumed volume for each oxide, which the added thickness mostly repeats.", "note": "This is one small glass. Its step scatters from glass to glass by 0.6 to 1.2 V, depending on the layer, so only the mean of many is a prediction. A state's shares are as the DFT code divides it among the atoms, and another division would give other shares.", "zero_of_the_shifts": "The blank only adds HfO₂ to HfO₂, which should shift nothing, yet its vacuum step lies 0.26 ± 0.05 V from that of the stack with no layer, for an unknown cause. So the zero of these shifts is unsure by about that much, and those from the blank were mostly more negative than the measured ones.", "threshold_shift_of_all_cells_V": {"mean": -0.336, "standard_error": 0.064, "cells": 117, "mean_from_the_stack_with_no_layer": -0.076}, "r2SCAN": {"vacuum_step_hafnia_less_silica_eV": -1.322, "slab_gap_eV": 1.648, "highest_filled_state_shares": {"O": 0.94, "Si": 0.0, "Hf": 0.06, "U": 0.0, "B": 0.0}, "lowest_empty_state_shares": {"O": 0.11, "Si": 0.0, "Hf": 0.01, "U": 0.89, "B": 0.0}, "threshold_shift_V": 0.232, "largest_force_left_eV_per_angstrom": 0.358, "dopants": {"B": {"effective_coordination_number": 2.98, "oxygen_bond_angstrom": 1.373, "share_of_its_oxygens_on_Si": 0.67, "share_of_its_oxygens_on_Hf": 0.33}, "U": {"effective_coordination_number": 4.64, "oxygen_bond_angstrom": 2.016, "share_of_its_oxygens_on_Si": 0.17, "share_of_its_oxygens_on_Hf": 0.5}}, "Si_O_Si_bridges": 42, "oxygens_on_one_Si": 12, "O_O_bonds": 0}, "structure_from_the_learned_potentials": {"cell_angstrom": [10.5, 10.5, 30.0], "elements": "O O O Si O O Si Si O O O O O O Si O O Si Si O O O Si O O Si Si Si Si O O O Si Si O O O O O O O O O Si O Si O O O O O O Si Si Si O Si O Si O Si O O Si O Si Si O O O O O O O Hf Hf O O O Hf O O O Hf O Hf Hf O O O O Hf O Hf O O Hf O Hf O Hf O O Hf O Hf O O O O O O Hf O O O O Hf Hf Hf O O O O O Hf O Hf O O O Hf Hf Hf O O Hf O Hf O O O O O U O O O B U O U O O O O B O O O O O O U O O O O O U U O O", "tags": "01010100010011000111100111110000001010000111001100110011100000001111001121211112211112222111111121111222212212222111221122211112121121122122112111111111111111111111111111111", "positions_angstrom": [[1.491, 1.993, 8.694], [2.379, 5.339, 14.692], [9.067, 2.102, 5.188], [3.602, 9.442, 13.284], [9.126, 8.83, 7.346], [1.604, 6.412, 12.041], [10.117, 4.784, 8.07], [3.852, 3.66, 6.357], [1.049, 8.034, 7.413], [5.384, 8.535, 9.807], [8.272, 7.332, 5.346], [5.706, 0.946, 7.915], [7.082, 2.112, 9.71], [0.073, 10.244, 8.644], [5.2, 6.271, 6.972], [8.322, 10.027, 5.151], [3.523, 3.583, 7.918], [0.845, 0.754, 9.564], [0.168, 6.351, 12.798], [9.393, 6.586, 11.781], [8.97, 9.656, 19.677], [2.605, 4.09, 5.445], [10.39, 8.672, 8.349], [2.884, 7.917, 15.859], [9.434, 9.311, 15.471], [4.066, 4.147, 11.418], [6.929, 8.629, 10.261], [9.244, 6.643, 10.176], [1.323, 4.971, 5.82], [8.034, 4.657, 5.542], [4.728, 7.453, 5.966], [4.507, 6.543, 8.419], [7.152, 0.854, 8.666], [3.943, 8.838, 6.262], [2.949, 7.68, 10.195], [4.949, 4.838, 6.268], [9.78, 5.145, 9.634], [9.481, 3.463, 7.366], [6.614, 1.457, 5.47], [8.233, 0.871, 7.448], [0.058, 4.29, 5.08], [7.445, 9.984, 9.5], [1.952, 1.632, 12.075], [4.075, 7.951, 9.08], [1.112, 4.947, 7.448], [1.286, 8.006, 5.8], [10.447, 1.414, 10.761], [1.988, 10.34, 10.283], [4.82, 10.1, 5.835], [6.773, 6.34, 7.233], [2.835, 3.912, 10.332], [10.277, 7.78, 9.658], [9.26, 3.594, 5.749], [5.319, 1.043, 6.325], [2.888, 2.786, 9.164], [3.702, 7.928, 12.747], [3.011, 0.757, 11.134], [9.29, 6.03, 7.431], [9.034, 8.709, 5.722], [0.013, 8.662, 5.072], [8.076, 6.075, 6.349], [2.578, 8.879, 5.412], [1.52, 6.485, 5.323], [8.101, 0.973, 5.825], [7.045, 8.739, 11.866], [3.084, 6.938, 11.637], [5.504, 9.918, 15.794], [10.447, 4.848, 13.374], [3.565, 8.89, 7.841], [4.25, 2.17, 5.929], [4.021, 10.468, 12.072], [3.749, 1.631, 9.977], [7.048, 5.464, 24.222], [5.578, 8.598, 16.675], [4.336, 5.701, 24.321], [4.318, 10.335, 20.372], [9.205, 1.146, 16.789], [9.927, 6.738, 19.834], [4.654, 8.797, 19.387], [4.452, 1.798, 24.361], [8.36, 0.349, 24.363], [3.005, 2.273, 15.306], [6.957, 3.946, 20.86], [8.623, 7.919, 20.744], [1.521, 6.174, 18.306], [7.117, 7.391, 23.535], [1.554, 3.657, 22.752], [5.414, 7.414, 24.754], [0.134, 3.581, 24.341], [4.212, 6.532, 18.08], [0.094, 8.504, 17.615], [10.219, 2.743, 17.472], [10.458, 2.324, 12.992], [8.864, 9.641, 17.461], [8.458, 1.362, 21.926], [2.064, 6.786, 21.136], [9.71, 9.172, 24.156], [3.657, 9.809, 22.23], [1.072, 5.51, 20.124], [1.639, 2.386, 17.881], [8.103, 1.029, 19.89], [8.176, 8.149, 24.928], [8.463, 6.274, 22.39], [9.326, 5.201, 23.915], [5.843, 2.048, 22.928], [6.357, 3.975, 18.959], [2.866, 2.208, 23.279], [5.046, 5.488, 22.506], [6.602, 5.645, 17.886], [2.482, 5.114, 23.758], [3.13, 0.09, 24.52], [8.635, 9.105, 22.446], [6.538, 3.97, 22.773], [7.025, 10.374, 15.332], [1.98, 0.174, 20.782], [10.105, 1.717, 19.366], [10.409, 6.861, 24.401], [4.325, 9.028, 23.991], [3.825, 2.31, 17.415], [5.904, 7.623, 18.378], [4.783, 3.748, 24.836], [5.644, 0.109, 24.481], [8.171, 3.388, 23.82], [0.444, 3.287, 15.6], [6.929, 7.428, 20.129], [1.543, 1.821, 19.832], [3.429, 1.052, 18.999], [9.537, 1.893, 23.698], [8.119, 7.75, 17.596], [0.358, 0.443, 24.308], [6.272, 0.467, 20.756], [8.721, 3.483, 13.385], [6.98, 0.208, 22.855], [7.137, 1.647, 16.566], [0.523, 6.61, 15.998], [3.029, 7.441, 24.217], [1.839, 0.312, 22.788], [5.078, 0.802, 16.588], [1.446, 6.919, 23.009], [5.95, 8.862, 22.588], [0.535, 1.921, 22.184], [0.246, 5.205, 22.236], [0.988, 8.888, 23.124], [1.871, 3.679, 20.669], [3.068, 6.083, 16.534], [7.855, 2.755, 15.002], [7.775, 2.598, 18.478], [5.494, 3.493, 10.961], [0.562, 1.75, 11.936], [1.884, 3.405, 14.222], [2.074, 9.694, 13.72], [9.981, 6.515, 17.629], [7.66, 2.983, 11.825], [1.509, 10.327, 16.325], [7.243, 0.147, 18.133], [3.491, 3.608, 12.849], [6.731, 2.85, 10.838], [8.698, 5.082, 16.263], [9.081, 10.235, 12.899], [5.894, 3.265, 16.804], [7.522, 5.046, 13.763], [4.179, 5.753, 11.521], [5.109, 5.638, 15.344], [8.191, 8.895, 13.664], [10.068, 4.527, 18.468], [7.768, 7.256, 9.843], [10.492, 7.675, 13.747], [7.4, 7.536, 14.584], [4.667, 9.697, 14.444], [0.991, 8.872, 15.371], [6.89, 5.188, 15.675], [4.59, 3.265, 19.034], [3.166, 4.247, 16.981]]}, "structure_after_r2SCAN": {"cell_angstrom": [10.5, 10.5, 30.0], "elements": "O O O Si O O Si Si O O O O O O Si O O Si Si O O O Si O O Si Si Si Si O O O Si Si O O O O O O O O O Si O Si O O O O O O Si Si Si O Si O Si O Si O O Si O Si Si O O O O O O O Hf Hf O O O Hf O O O Hf O Hf Hf O O O O Hf O Hf O O Hf O Hf O Hf O O Hf O Hf O O O O O O Hf O O O O Hf Hf Hf O O O O O Hf O Hf O O O Hf Hf Hf O O Hf O Hf O O O O O U O O O B U O U O O O O B O O O O O O U O O O O O U U O O", "tags": "01010100010011000111100111110000001010000111001100110011100000001111001121211112211112222111111121111222212212222111221122211112121121122122112111111111111111111111111111111", "positions_angstrom": [[1.491, 1.993, 8.694], [2.49, 5.238, 14.331], [9.067, 2.102, 5.188], [3.68, 9.376, 13.254], [9.126, 8.83, 7.346], [1.569, 6.292, 11.904], [10.117, 4.784, 8.07], [3.852, 3.66, 6.357], [1.049, 8.034, 7.413], [5.358, 8.533, 9.834], [8.272, 7.332, 5.346], [5.706, 0.946, 7.915], [7.186, 2.111, 9.678], [0.071, 10.238, 8.679], [5.2, 6.271, 6.972], [8.322, 10.027, 5.151], [3.523, 3.583, 7.918], [0.882, 0.739, 9.574], [0.165, 6.315, 12.712], [9.358, 6.67, 11.761], [9.291, 9.535, 19.616], [2.605, 4.09, 5.445], [10.39, 8.672, 8.349], [3.061, 7.887, 15.913], [9.555, 9.075, 15.476], [4.243, 4.102, 11.396], [6.915, 8.629, 10.244], [9.213, 6.655, 10.147], [1.323, 4.971, 5.82], [8.034, 4.657, 5.542], [4.728, 7.453, 5.966], [4.507, 6.543, 8.419], [7.152, 0.854, 8.666], [3.943, 8.838, 6.262], [2.937, 7.636, 10.173], [4.949, 4.838, 6.268], [9.763, 5.153, 9.637], [9.481, 3.463, 7.366], [6.614, 1.457, 5.47], [8.233, 0.871, 7.448], [0.058, 4.29, 5.08], [7.423, 9.974, 9.478], [2.103, 1.613, 12.065], [4.069, 7.946, 9.075], [1.112, 4.947, 7.448], [1.286, 8.006, 5.8], [10.55, 1.393, 10.816], [2.045, 10.319, 10.259], [4.82, 10.1, 5.835], [6.773, 6.34, 7.233], [2.948, 3.832, 10.386], [10.263, 7.778, 9.651], [9.26, 3.594, 5.749], [5.319, 1.043, 6.325], [2.924, 2.756, 9.162], [3.602, 7.855, 12.736], [3.106, 0.708, 11.089], [9.29, 6.03, 7.431], [9.034, 8.709, 5.722], [0.013, 8.662, 5.072], [8.076, 6.075, 6.349], [2.578, 8.879, 5.412], [1.52, 6.485, 5.323], [8.101, 0.973, 5.825], [7.091, 8.776, 11.84], [3.058, 6.856, 11.591], [5.712, 9.81, 15.663], [10.315, 4.869, 13.304], [3.565, 8.89, 7.841], [4.25, 2.17, 5.929], [4.088, 10.376, 12.024], [3.821, 1.581, 9.919], [7.334, 5.347, 24.101], [5.88, 8.493, 16.548], [4.621, 5.584, 24.201], [4.565, 10.199, 20.251], [9.385, 0.995, 16.682], [10.153, 6.446, 19.695], [4.87, 8.66, 19.236], [4.738, 1.682, 24.24], [8.645, 0.233, 24.243], [3.179, 1.819, 15.171], [7.141, 3.841, 20.711], [8.912, 7.746, 20.615], [1.692, 5.68, 18.101], [7.403, 7.275, 23.415], [1.839, 3.54, 22.632], [5.7, 7.297, 24.634], [0.419, 3.465, 24.22], [4.429, 6.37, 17.81], [0.343, 8.171, 17.573], [10.537, 2.495, 17.247], [10.632, 2.283, 13.043], [9.196, 9.516, 17.475], [8.733, 1.264, 21.796], [2.358, 6.783, 20.985], [9.996, 9.055, 24.036], [3.937, 9.715, 22.111], [1.408, 5.454, 20.058], [1.951, 2.295, 17.806], [8.328, 0.904, 19.8], [8.462, 8.033, 24.808], [8.748, 6.158, 22.27], [9.612, 5.084, 23.795], [6.129, 1.931, 22.808], [6.498, 3.885, 18.825], [3.152, 2.091, 23.159], [5.332, 5.372, 22.386], [6.873, 5.528, 17.676], [2.767, 4.997, 23.638], [3.416, -0.026, 24.4], [8.921, 8.988, 22.326], [6.823, 3.853, 22.653], [7.175, 10.344, 15.11], [2.241, 0.04, 20.637], [10.355, 1.635, 19.211], [10.695, 6.744, 24.281], [4.611, 8.911, 23.87], [4.075, 2.217, 17.295], [6.135, 7.522, 18.246], [5.069, 3.632, 24.715], [5.929, -0.008, 24.361], [8.456, 3.272, 23.699], [0.797, 3.232, 15.525], [7.192, 7.339, 20.01], [1.799, 1.722, 19.746], [3.782, 1.036, 18.966], [9.823, 1.776, 23.577], [8.368, 7.643, 17.598], [0.644, 0.327, 24.188], [6.53, 0.31, 20.639], [8.896, 3.41, 13.346], [7.265, 0.092, 22.735], [7.335, 1.523, 16.483], [0.909, 6.511, 15.839], [3.315, 7.325, 24.096], [2.125, 0.195, 22.667], [5.298, 0.65, 16.53], [1.731, 6.802, 22.889], [6.236, 8.746, 22.467], [0.825, 1.806, 22.047], [0.562, 5.123, 22.108], [1.273, 8.771, 23.004], [2.126, 3.595, 20.559], [3.189, 5.96, 16.329], [8.216, 2.829, 15.12], [7.771, 2.368, 18.437], [5.676, 3.555, 10.864], [0.705, 1.726, 11.968], [2.329, 3.244, 14.237], [2.206, 9.727, 13.823], [10.099, 6.264, 17.429], [7.784, 2.876, 11.821], [1.285, 10.246, 16.387], [7.514, -0.075, 18.008], [3.912, 3.421, 12.853], [6.874, 2.838, 10.81], [8.896, 5.465, 15.794], [9.284, 10.132, 12.874], [6.041, 3.133, 16.672], [7.375, 4.844, 13.626], [4.201, 5.71, 11.532], [5.163, 5.666, 15.198], [8.346, 8.802, 13.575], [9.9, 4.307, 17.937], [7.739, 7.256, 9.808], [10.62, 7.642, 13.67], [7.453, 7.436, 14.407], [4.81, 9.539, 14.37], [1.133, 8.724, 15.347], [6.984, 5.198, 15.488], [4.653, 3.414, 18.816], [3.336, 4.002, 16.357]]}, "run_times": ["melt and quench of 2 cells with the learned potential PET-MAD, 64 runs (173 atoms): 2,401 to 6,276 s each on 4 vCPUs (AMD EPYC, Intel Xeon).", "r²SCAN relaxation, 126 runs (173 atoms): 574 to 7,458 s each on 16 vCPUs (AMD EPYC, Intel Xeon).", "HSE06 single point, 4 runs (173 atoms): 693 to 2,666 s each on 16 vCPUs (AMD EPYC, Intel Xeon)."]}